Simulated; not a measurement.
{"formula": "K2AuSb", "space_group": "Cmcm", "property": "band gap", "method": {"name": "HSE06, without phonons or spin–orbit coupling, but for the values that name the coupling", "program": "dft", "known_error": "In our tests on 150 semiconductors to which it gave 1 to 4 eV, HSE06 missed the measured gap by 0.3 eV on average, and was up to about 1 eV too narrow in ionic ones."}, "notes": ["The change that spin–orbit coupling makes to the gap is from HSE06 made self-consistent with it.", "In our tests on 16 gaps under 4 eV, HSE06 with the coupling was 0.2 eV narrower than measured on average, and it can be 1 eV narrower in an ionic crystal.", "Coordinates of k are in the reciprocal axes of the conventional cell."], "values": {"band_gap_eV": 1.47, "gap_type": "indirect", "valence_top_at": "zone-boundary point k = (1, 0, 0)", "conduction_bottom_at": "Γ", "least_direct_gap_eV": 1.59, "least_direct_gap_at": "Γ", "band_gap_with_spin_orbit_eV": 1.38, "least_direct_gap_with_spin_orbit_eV": 1.51}, "structure": {"cell": {"a": 10.383, "b": 7.841, "c": 6.458}, "sites": [["K", "8g", 0.1701, 0.3329, 0.25], ["Au", "4a", 0, 0, 0], ["Sb", "4c", 0, 0.7308, 0.25]], "relaxed_in": "r²SCAN+rVV10", "starting_structure": "a calculated one from the Materials Project"}, "ground_state": {"method": "r²SCAN+rVV10", "program": "dft", "energy_above_hull_meV_per_atom": 0, "band_gap_eV": 1.19, "band_gap_with_spin_orbit_eV": 1.09, "magnetic_order": "none"}, "run_times": {"this_property": ["HSE06 single point with band energies, 2 runs (8 atoms, bands at 1 k-point): 14 s (3×3×3 k-mesh) and 28 s (64 k-points) on 16 vCPUs (AMD EPYC).", "HSE06+SOC single point with band energies (8 atoms, 3×3×3 k-mesh, bands at 1 k-point): 72 s on 16 vCPUs (AMD EPYC).", "Together these used 30 vCPU-minutes."]}}